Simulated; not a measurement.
{"formula": "KAgCdSe2", "space_group": "Cmme", "property": "effective masses", "method": {"name": "r²SCAN+rVV10 without spin–orbit coupling or phonons, as the bare bands' conductivity masses, averaged over each edge's carriers at 300 K", "program": "The DFT code and BoltzTraP2 26.3.1", "known_error": "In our tests against HSE06 with spin–orbit coupling, r²SCAN's mean masses were 8% off for the electrons of 12 semiconductors and 13% off for the holes of nine, which were mostly too light."}, "notes": ["A carrier's mass is the harmonic mean over directions.", "The distance to the next band is the least at one k-point, among the states within 0.1 eV of the edge.", "Coordinates of k are in the reciprocal axes of the conventional cell.", "The remaining notes are on the crystal's structure and ground state.", "r²SCAN+rVV10 puts Cu's and Ag's filled d levels too high, so such a compound's gap is typically 0.6 to 1.1 eV too narrow, and can close."], "values": {"electron_mass_mₑ": 0.28, "electron_masses_by_direction_mₑ": {"along b": 0.18, "along a": 0.35, "along c": 0.43}, "electron_density_of_states_mass_mₑ": 0.29, "effective_density_of_conduction_states_at_300_K_per_cm3": 3.9e+18, "conduction_bottom_at": "Γ", "distance_to_the_next_conduction_band_eV": 0.73, "hole_mass_mₑ": 0.77, "hole_masses_by_direction_mₑ": {"along b": 0.36, "along a": 1.4, "along c": 2.1}, "hole_density_of_states_mass_mₑ": 0.96, "effective_density_of_valence_states_at_300_K_per_cm3": 2.3e+19, "valence_top_at": "zone-boundary point k = (0, 0, 0.5)", "distance_to_the_next_valence_band_eV": 0.45}, "structure": {"cell": {"a": 6.271, "b": 14.329, "c": 6.095}, "sites": [["K", "4g", 0, 0.25, 0.2385], ["Ag", "4c", 0, 0, 0], ["Cd", "4b", 0.25, 0, 0.5], ["Se", "8m", 0, 0.1235, 0.7173]], "relaxed_in": "r²SCAN+rVV10", "starting_structure": "a calculated one, made by putting other elements into a structure from the Materials Project or the Crystallography Open Database and relaxing it with the learned potential PET-OMat"}, "ground_state": {"method": "r²SCAN+rVV10", "program": "dft", "energy_above_hull_meV_per_atom": 41, "magnetic_order": "none"}, "run_times": {"this_property": ["r²SCAN+rVV10 single point with band energies (10 atoms, 36 k-points, bands at 42 k-points): 33 s on 4 vCPUs (Intel Xeon).", "r²SCAN+rVV10 single point with band energies, 5 runs (10 atoms, 36 k-points): from 15 s (bands at 250 k-points) to 27 s (bands at 320 k-points) on 16 vCPUs (Intel Xeon), summing to 1.7 min.", "BoltzTraP2, band interpolation and Boltzmann transport (10 atoms, 3 bands, 683 irreducible k-points): 11 s on 4 vCPUs (AMD EPYC).", "Together these used 30 vCPU-minutes."]}}